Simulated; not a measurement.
{"title": "The residual resistivity of TiSi2 (C54) with Sn on sites of Si, 11.9 for each 100 of all its sites, which is 18% of its Si sites", "composition, at.%": {"Ti": 33.3, "Si": 54.8, "Sn": 11.9}, "the perfect crystal": "TiSi2 (C54), Fddd (70)", "series": ["The residual resistivity of TiSi2 (C54) with Sn on sites of Si", "The residual resistivity of TiSi2 (C54) with defects, about 12 for each 100 of all the crystal's sites", "The residual resistivity of silicides with Sn on sites of Si, about 12 for each 100 of all the crystal's sites"], "method": "The Kubo–Greenwood formula, summed by our own script on the levels and velocities of plane-wave PAW DFT in VASP 6.6.1, in r²SCAN, PBEsol and LDA, all on structures that PBEsol relaxed at 400 eV on 2×2×2 k-points. Each method has one self-consistent run on each cell, on 8 other inequivalent k-points, at 400 eV, with a Gaussian smearing of 0.1 eV and the PBE PAW datasets Si, Ti_pv and Sn. The runs have no spin, and no moments were tried. A periodic cell conducts perfectly by itself, so each one's conductivity, as a mean over directions, was summed with an added scattering rate η of 0.1 to 0.5 eV (a Lorentzian's half width), and fitted to 1/(ρ + aη) + cη. The result is the cells' mean ρ, and the extrapolation is our own. The atoms are at rest, so it leaves out phonons, as well as grain boundaries, surfaces, spin–orbit coupling and localisation beyond the cell.", "structures found by": "Three supercells of different shapes each had 70 Ti and 140 Si sites. In each, 25 random Si atoms were replaced by Sn. Each cell was shaken and relaxed on the learned potential PET-MAD, and PBEsol then relaxed its atoms and its cell. The disorder is frozen in, and wasn't annealed. We didn't calculate whether the crystal would hold so much, or would hold it in this form, so a real film may instead have other defects, clusters or a second phase.", "our tests": "We compared about 680 of our results with about 3 defects for each 100 sites, in PBEsol, with the dilute limit by another method and program, which they needn't match exactly. In hosts with ample carriers, about 530 defects with no spin gave a median of 0.99 times that limit, with four fifths between 0.78 and 1.22 times, and all between 0.3 and 2.5. Another 70 weak scatterers, whose limit is under 5 µΩ·cm, gave 0.8 to 2.3 times, and 34 that were run with spin 0.2 to 1.9. In semimetals and other hosts with few carriers, 46 gave 0.1 to 3.3 times. That leaves out the cases that we call unresolved and ten whose guests lay in another place, and no larger amount was compared. The functionals share these errors, so their spread is no bound on them.", "lab check": "This method narrowly passed its lab check on crystals. r²SCAN (or PBEsol, for three with moments) was off by a factor of 1.32 on average, where our limit for passing is 1.35, against the measured residual resistivities of 21 crystals with 2 to 26% of vacancies or solutes. It gave 0.6 to 1.3 times the measured value, but 3.5 times for one nitride whose perfect crystal is unstable. It put in the right order all ten pairs that differ only in amount, and whose measured values differ by over 20%. None had interstitials or exchanged atoms, and none was of NiAl, TiN, Ru, Mo, Rh or Ir.", "doubts": ["Some of these results are doubtful; see the notes after them."], "results": {"r²SCAN": {"the residual resistivity, in µΩ·cm": 20.1, "the same from each cell alone, µΩ·cm": [13.7, 27.8, 18.7], "the same from η of 0.2 to 0.6 eV, µΩ·cm": 23.8, "the same for the perfect crystal, which should give zero, µΩ·cm": 1.1, "states at the Fermi level, per eV and atom": 0.36, "the perfect crystal's states there": 0.36}, "PBEsol": {"the residual resistivity, in µΩ·cm": 20.1, "the same from each cell alone, µΩ·cm": [13.9, 27.5, 19.0], "the same from η of 0.2 to 0.6 eV, µΩ·cm": 24.3, "the same for the perfect crystal, which should give zero, µΩ·cm": 1.4, "states at the Fermi level, per eV and atom": 0.4, "the perfect crystal's states there": 0.39}, "LDA": {"the residual resistivity, in µΩ·cm": 20.1, "the same from each cell alone, µΩ·cm": [14.0, 27.2, 18.9], "the same from η of 0.2 to 0.6 eV, µΩ·cm": 24.4, "the same for the perfect crystal, which should give zero, µΩ·cm": 1.4, "states at the Fermi level, per eV and atom": 0.4, "the perfect crystal's states there": 0.4}}, "the methods' range, as % of their mean": 0, "the resistivity over the number of defects for each 100 of all the sites, µΩ·cm": {"r²SCAN": 1.7, "PBEsol": 1.7, "LDA": 1.7}, "each element's rough share of the states at the Fermi level within the atoms' spheres, in r²SCAN, %": {"Ti": 78, "Si": 13, "Sn": 9}, "the relaxed cells, in PBEsol": {"density, g/cm³": 5.03, "the perfect crystal's density, g/cm³": 4.18, "swelling over the perfect crystal with as many sites, % by volume (unsure by 0.5 points or more)": 8.9, "the largest principal strain of any cell against the perfect crystal, at equal volumes, % (unsure by up to 2 points)": 0.5, "rms move of the atoms from their sites, Å": 0.12, "shortest and typical distance from an atom of the first element to the nearest of the second, Å": {"Sn–Sn": [2.73, 2.98], "Sn–Ti": [2.59, 2.66], "Sn–Si": [2.58, 2.68], "Ti–Ti": [3.02, 3.16], "Ti–Si": [2.48, 2.54], "Si–Si": [2.42, 2.53]}}, "the first cell": {"vectors, Å": [[-4.905, -12.606, 4.351], [4.923, 4.203, 13.075], [-12.299, 8.419, 4.351]], "atoms, Å": [["Si", -15.96, -3.47, 10.84], ["Si", -3.75, -9.15, 6.58], ["Si", -14.77, -2.81, 13.02], ["Si", -2.5, -5.61, 8.76], ["Si", -3.73, -3.5, 6.53], ["Si", -3.74, -0.78, 6.52], ["Si", -2.57, -2.82, 8.61], ["Si", -2.46, 2.8, 8.73], ["Si", -1.27, 3.54, 6.6], ["Si", 0.05, 1.42, 8.78], ["Si", -4.93, -5.69, 13.1], ["Si", -3.78, -4.86, 10.94], ["Si", -2.36, -6.98, 13.21], ["Si", -2.4, -1.32, 13.03], ["Si", -1.16, -0.63, 10.84], ["Si", -0.02, -2.83, 13.16], ["Si", 0.03, 2.86, 13.06], ["Si", 1.19, 0.77, 10.89], ["Si", 1.22, 3.53, 10.92], ["Si", 2.37, 1.45, 13.07], ["Si", -2.33, -5.64, 17.33], ["Si", -1.21, -7.67, 15.32], ["Si", -1.19, -4.92, 15.26], ["Si", -4.89, -11.14, 4.37], ["Si", -5.08, -5.68, 4.48], ["Si", 1.16, -3.58, 15.23], ["Si", -2.58, -6.95, 4.25], ["Si", -2.49, -1.36, 4.37], ["Si", -1.22, -3.44, 2.18], ["Si", -1.37, -0.66, 2.24], ["Si", -12.4, 5.67, 8.64], ["Si", -4.93, -9.76, 8.74], ["Si", -6.13, 0.6, 6.51], ["Si", -4.93, 1.34, 8.61], ["Si", -3.6, 4.88, 6.59], ["Si", -2.4, 5.55, 8.75], ["Si", -7.39, -1.32, 13.08], ["Si", -6.15, -3.45, 10.8], ["Si", -6.12, -0.81, 10.9], ["Si", -4.88, 2.84, 13.11], ["Si", -3.65, 3.58, 10.93], ["Si", -2.36, 1.44, 13.14], ["Si", -2.44, 7.03, 13.09], ["Si", -1.2, 4.96, 10.92], ["Si", -6.14, -4.93, 15.25], ["Si", 0.0, 5.62, 13.07], ["Si", -4.91, -1.39, 17.39], ["Si", -3.59, -3.54, 15.36], ["Si", -3.64, -0.78, 15.22], ["Si", -2.47, -2.84, 17.47], ["Si", -1.29, 0.79, 15.28], ["Si", -1.11, 3.5, 15.15], ["Si", -4.88, -2.85, 4.38], ["Si", -4.86, 2.76, 4.32], ["Si", -3.72, 0.68, 2.14], ["Si", -2.54, 1.42, 4.22], ["Si", -7.26, -5.66, 8.58], ["Si", -6.09, -7.65, 6.54], ["Si", -6.15, -4.86, 6.53], ["Si", -4.95, -7.02, 8.65], ["Si", -4.91, -1.38, 8.7], ["Si", -8.54, 4.92, 6.6], ["Si", -13.48, -4.89, 10.82], ["Si", -7.4, 5.64, 8.69], ["Si", -12.3, -1.35, 13.05], ["Si", -11.09, -3.44, 10.84], ["Si", -11.06, -0.8, 10.9], ["Si", -9.81, -2.76, 13.01], ["Si", -9.85, 2.79, 13.07], ["Si", -8.63, 3.58, 11.0], ["Si", -7.38, 1.48, 13.08], ["Si", -7.23, 6.86, 12.97], ["Si", -6.13, 4.92, 10.88], ["Si", -6.24, 7.8, 10.96], ["Si", -4.93, 5.6, 12.99], ["Si", -9.79, -1.36, 17.37], ["Si", -8.6, -3.5, 15.24], ["Si", -8.6, -0.82, 15.24], ["Si", -7.38, -2.85, 17.41], ["Si", -7.28, 2.76, 17.36], ["Si", -6.16, 3.54, 15.26], ["Si", -4.86, 1.35, 17.52], ["Si", -9.84, 2.74, 4.33], ["Si", -3.66, 7.77, 15.24], ["Si", -7.24, 1.53, 4.44], ["Si", -12.22, -5.5, 8.62], ["Si", -11.07, -7.61, 6.48], ["Si", -11.02, -4.92, 6.48], ["Si", -9.8, -7.0, 8.68], ["Si", -9.83, -1.39, 8.73], ["Si", -8.57, -3.48, 6.53], ["Si", -8.71, -0.67, 6.62], ["Si", -7.39, -2.84, 8.69], ["Si", -1.33, -4.89, 6.61], ["Si", -12.32, 1.43, 13.08], ["Si", -0.08, -1.43, 8.73], ["Si", -9.74, 5.66, 13.13], ["Si", 2.39, 2.91, 8.74], ["Si", -8.64, 9.17, 10.79], ["Si", -13.51, -0.78, 15.27], ["Si", 0.02, -5.58, 13.07], ["Si", -11.03, 3.56, 15.2], ["Si", -9.72, 1.42, 17.55], ["Si", -8.59, 4.85, 15.25], ["Si", -7.34, 5.54, 17.43], ["Si", -6.04, 9.08, 15.26], ["Si", -10.95, -0.67, 19.53], ["Si", -14.84, -1.38, 8.81], ["Si", -8.55, 0.64, 19.63], ["Si", -12.29, -2.79, 8.69], ["Si", -12.31, 2.86, 8.76], ["Si", -11.06, 0.77, 6.52], ["Si", -11.06, 3.5, 6.56], ["Si", -9.97, 1.42, 8.61], ["Si", -9.7, 7.0, 8.6], ["Ti", -1.23, -6.31, 10.92], ["Ti", -2.45, -8.48, 8.74], ["Ti", -1.18, 2.18, 10.92], ["Ti", -2.47, -0.08, 8.68], ["Ti", -3.68, -6.29, 15.27], ["Ti", -0.05, 4.16, 8.82], ["Ti", -1.29, -2.13, 15.28], ["Ti", -2.45, -4.27, 13.17], ["Ti", -3.7, -2.03, 2.19], ["Ti", -0.07, 0.07, 13.03], ["Ti", -6.09, -10.51, 6.52], ["Ti", 2.41, 4.24, 13.08], ["Ti", -3.73, -6.27, 6.53], ["Ti", -4.92, -8.4, 4.37], ["Ti", -1.32, -2.16, 6.51], ["Ti", -2.41, -4.16, 4.45], ["Ti", 1.27, 2.13, 6.54], ["Ti", 0.0, 0.02, 4.19], ["Ti", -3.61, 6.29, 10.97], ["Ti", -4.82, 4.15, 8.79], ["Ti", -6.19, -2.17, 15.31], ["Ti", -7.33, -4.19, 13.11], ["Ti", -3.68, 2.04, 15.21], ["Ti", -4.9, 0.03, 13.08], ["Ti", -1.21, 6.33, 15.26], ["Ti", -2.39, 4.2, 13.01], ["Ti", -8.6, -6.21, 6.5], ["Ti", -4.97, -4.17, 17.36], ["Ti", -6.1, -2.14, 6.61], ["Ti", -7.39, -4.27, 4.36], ["Ti", -3.67, 2.1, 6.5], ["Ti", -4.87, 0.02, 4.32], ["Ti", -6.14, -6.3, 10.87], ["Ti", -7.31, -8.38, 8.77], ["Ti", -3.7, -2.09, 10.8], ["Ti", -4.92, -4.21, 8.69], ["Ti", -11.01, -2.13, 15.14], ["Ti", -12.31, -4.15, 13.03], ["Ti", -8.61, 2.16, 15.26], ["Ti", -9.83, -0.04, 13.07], ["Ti", -6.13, 6.29, 15.23], ["Ti", -7.35, 4.2, 13.08], ["Ti", -8.55, -2.06, 19.51], ["Ti", -4.87, 8.38, 13.07], ["Ti", -11.02, -2.11, 6.54], ["Ti", -7.42, -0.06, 17.5], ["Ti", -8.66, 2.07, 6.47], ["Ti", -4.99, 4.19, 17.51], ["Ti", -6.22, 6.35, 6.44], ["Ti", -7.34, 4.24, 4.26], ["Ti", -8.58, -2.09, 10.87], ["Ti", -9.88, -4.16, 8.59], ["Ti", -6.07, 2.16, 10.99], ["Ti", -7.3, -0.13, 8.63], ["Ti", 1.19, -2.11, 10.83], ["Ti", -12.32, 4.15, 13.08], ["Ti", -8.73, 10.62, 15.24], ["Ti", -9.92, 8.49, 13.04], ["Ti", -11.1, 2.08, 19.62], ["Ti", -12.35, 0.07, 17.53], ["Ti", -13.43, 2.16, 6.6], ["Ti", -9.88, 4.15, 17.35], ["Ti", -11.07, 6.32, 6.65], ["Ti", -7.32, 8.36, 17.5], ["Ti", -13.51, -2.16, 10.87], ["Ti", -14.71, -4.09, 8.69], ["Ti", -11.06, 2.06, 10.89], ["Ti", -12.18, 0.01, 8.7], ["Ti", -8.53, 6.32, 10.87], ["Ti", -9.83, 4.22, 8.65], ["Sn", -1.26, 0.75, 6.47], ["Sn", -3.68, -7.66, 10.95], ["Sn", -1.28, -3.47, 10.9], ["Sn", 1.13, -0.66, 15.38], ["Sn", -6.07, 3.54, 6.48], ["Sn", -9.86, -5.62, 13.14], ["Sn", -8.56, -4.9, 10.77], ["Sn", -4.87, -2.82, 13.09], ["Sn", -3.65, 0.76, 10.88], ["Sn", -7.36, -1.36, 4.37], ["Sn", -8.56, -9.06, 6.47], ["Sn", -8.59, 0.71, 10.84], ["Sn", -6.16, 0.69, 15.29], ["Sn", -3.65, 4.92, 15.27], ["Sn", -7.42, 2.75, 8.78], ["Sn", -13.57, 0.71, 10.84], ["Sn", -11.09, 4.87, 10.88], ["Sn", -11.04, 7.72, 10.8], ["Sn", -7.38, 9.83, 13.06], ["Sn", -11.05, 0.72, 15.31], ["Sn", -9.85, 6.98, 17.44], ["Sn", -8.53, 7.75, 15.15], ["Sn", -7.41, 11.28, 17.45], ["Sn", -9.76, 5.62, 4.39], ["Sn", -13.53, -0.7, 6.54]]}, "notes_on_the_results": {"doubts": ["In r²SCAN, PBEsol and LDA the cells differ so much that the value is over 15% unsure.", "In PBEsol and LDA a higher range of η moves the value by over 20%."]}, "run_times": ["relaxations with the learned potential PET-MAD, and not DFT, 4 runs (210 atoms): 32 to 44 s each on 4 vCPUs (AMD EPYC, Intel Xeon).", "PBEsol relaxation, in VASP, 4 runs (210 atoms): 601 to 2,868 s each on 32 vCPUs (Intel Xeon).", "r²SCAN single point with optical matrix elements, in VASP, 6 runs (210 atoms): 1,897 to 3,835 s each on 32 vCPUs (AMD EPYC).", "PBEsol single point with optical matrix elements, in VASP, 6 runs (210 atoms): 1,197 to 2,759 s each on 32 vCPUs (AMD EPYC, Intel Xeon).", "LDA single point with optical matrix elements, in VASP, 6 runs (210 atoms): 875 to 3,411 s each on 32 vCPUs (AMD EPYC, Intel Xeon)."]}